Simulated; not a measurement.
{"formula": "GaZrSe", "space_group": "I4/mmm", "property": "band gap", "method": {"name": "HSE06, without phonons or spin–orbit coupling", "program": "dft", "known_error": "In our tests HSE06 closed several narrow gaps, of up to 0.3 eV, and an optical one of 0.75 eV. A zero can also be false where the real crystal has a lower symmetry."}, "notes": ["The calculation keeps the crystal's symmetry, so it could miss a gap that needs orbitals or charges to order, or atoms to pair."], "caution": "The crystal's structure or ground state is in some doubt; see the notes after the results.", "structure": {"cell": {"a": 3.705, "c": 16.812}, "sites": [["Ga", "4c", 0, 0.5, 0], ["Zr", "4e", 0, 0, 0.1344], ["Se", "4e", 0, 0, 0.3093]], "relaxed_in": "r²SCAN", "starting_structure": "a calculated one from the Alexandria database"}, "values": {"band_gap_eV": 0.0}, "ground_state": {"method": "r²SCAN", "program": "dft", "energy_above_hull_meV_per_atom": 48, "band_gap_eV": 0.0, "magnetic_order": "none"}, "notes_on_the_results": {"notes": ["The remaining notes are on the crystal's structure and ground state.", "Another structure of this formula, one from Alexandria in space group P4/nmm, lies 15 meV per atom below the crystal."]}, "run_times": {"this_property": ["HSE06 single point with band energies (6 atoms, 144 k-points, bands at 6 k-points): 21 s on 16 vCPUs (AMD EPYC)."]}}